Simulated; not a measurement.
{"formula": "ZrOS", "space_group": "P2_13", "property": "refractive index and optical absorption", "method": {"name": "r²SCAN by independent particles, moved to HSE06's gap, without excitons, local fields, phonons or spin–orbit coupling", "program": "dft", "known_error": "In our tests on 54 crystals with direct gaps over 1.2 eV, it missed the refractive index measured below the gap by 3% on average, while Abbe numbers were about a quarter too high, and absorption near the edge was often only half the measured."}, "notes": ["The onsets share the error of HSE06's gap. In our tests on 150 semiconductors to which it gave 1 to 4 eV, HSE06 missed the measured gap by 0.3 eV on average, and was up to about 1 eV too narrow in ionic ones.", "Coordinates of k are in the reciprocal axes of the conventional cell.", "The remaining notes are on the crystal's structure and ground state.", "The gap in r²SCAN is typically 20 to 30% too narrow, by our tests."], "values": {"refractive_index_at_long_wavelengths": 2.56, "electronic_permittivity": 6.55, "refractive_index_at_589_nm": 2.68, "abbe_number": 18, "onset_of_direct_absorption_at_1_per_μm_eV": 4.24, "onset_above_band_gap_eV": 0.7, "onset_of_direct_absorption_at_10_per_μm_eV": 4.28, "direct_absorption_at_589_nm_per_μm": 0, "efficiency_of_an_ideal_solar_cell_0.5_μm_thick_by_direct_absorption_percent": 0.0}, "structure": {"cell": {"a": 5.723}, "sites": [["Zr", "4a", 0.3212, 0.3212, 0.3212], ["O", "4a", 0.905, 0.905, 0.905], ["S", "4a", 0.5821, 0.5821, 0.5821]], "relaxed_in": "r²SCAN", "starting_structure": "a measured one from the Crystallography Open Database"}, "ground_state": {"method": "r²SCAN", "program": "dft", "energy_above_hull_meV_per_atom": 0, "magnetic_order": "none"}, "notes_on_the_results": {"notes": ["Every transition is moved up by 0.75 eV, which makes the least direct gap 4.24 eV, as in HSE06. The band gap in HSE06 is 3.54 eV, and without phonons nothing is absorbed between the two.", "The transition across r²SCAN's least direct gap, at a point near k = (0.13, 0.01, 0), is weak: its Kane energy 2|p|²/m is 0.29 eV, as a mean over polarisations. The first transition at that point whose mean Kane energy is 1 eV or more lies 1.52 eV higher. But absorption is strong just above that gap, so the transition across the least direct gap doesn't describe the edge.", "Up to 11 eV, the mean ε₂, smoothed, has peaks of 12 at 5.6 eV, 9.2 at 7.3 eV and 7.4 at 8.5 eV.", "The remaining notes are on the crystal's structure and ground state.", "An estimate puts this formula's other structure higher. It rests on a stored DFT result in the DFT code's r²SCAN+rVV10, shifted by a fit to the scale of the DFT code's r²SCAN. Only the shift depends on a structure that a learned potential relaxed."]}, "run_times": {"this_property": ["HSE06 single point with band energies (12 atoms, 54 k-points, bands at 3 k-points): 33 s on 16 vCPUs (Intel Xeon).", "r²SCAN single point with independent-particle optics, 2 runs (12 atoms, 5×5×5 k-mesh): 12 s (1 k-point for the optics, 41 empty bands) and 1.8 min (60 empty bands) on 4 vCPUs.", "Together these used 17 vCPU-minutes."]}}